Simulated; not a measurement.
{"formula": "KNa2SbCl6", "space_group": "R3", "property": "relaxed structure and formation energy", "method": {"name": "r²SCAN+rVV10", "program": "dft"}, "notes": ["A learned potential took the relaxation's first steps, and DFT finished it. No distortion of lower symmetry was looked for, except any that an order of spins or orbitals brings, so the crystal may be unstable against one.", "The values with spin–orbit coupling rest on a further run, with no atom moved. All the others leave it out.", "The hull is built from a list of measured and predicted phases of these elements, in the same method. Most of those were relaxed by a learned potential and then loosely by DFT, which in a few left the potential's cell as it was.", "A label such as Na1 counts that element's sites, in the structure's order.", "The formation energy is relative to bcc K, bcc Na, rhombohedral Sb and Cl₂ molecules.", "Our list of phases has no other structure of this formula, so none was compared.", "The gap of a halide in r²SCAN+rVV10 is typically 25 to 35% too narrow, by our tests.", "With spin–orbit coupling a gap in r²SCAN+rVV10 is usually too narrow, so it needn't be nearer the real one than the gap without."], "structure": {"cell": {"a": 7.123, "c": 18.829}, "sites": [["K", "3a", 0, 0, 0], ["Na", "3a", 0, 0, 0.2002], ["Na", "3a", 0, 0, 0.7184], ["Sb", "3a", 0, 0, 0.5194], ["Cl", "9b", 0.0111, 0.3461, 0.7829], ["Cl", "9b", 0.079, 0.7141, 0.2748]], "relaxed_in": "r²SCAN+rVV10", "before_relaxation": {"source": "a calculated one from the Alexandria database", "space_group": "R3", "cell": {"a": 7.257, "c": 19.506}, "sites": [["K", "3a", 0, 0, 0], ["Na", "3a", 0, 0, 0.1982], ["Na", "3a", 0, 0, 0.7171], ["Sb", "3a", 0, 0, 0.5177], ["Cl", "9b", 0.0031, 0.3473, 0.7808], ["Cl", "9b", 0.0761, 0.7072, 0.2704]]}}, "values": {"formation_energy_eV_per_atom": -1.738, "energy_above_hull_meV_per_atom": 35, "cohesive_energy_eV_per_atom": 3.12, "band_gap_eV": 3.9, "gap_is_direct": false, "least_direct_gap_eV": 3.92, "density_g_per_cm3": 2.53, "volume_Å3_per_atom": 27.57, "magnetic_order": "none", "formation_energy_with_spin_orbit_eV_per_atom": -1.734, "band_gap_with_spin_orbit_eV": 3.72, "least_direct_gap_with_spin_orbit_eV": 3.73, "dimensions_of_bonding": 3, "is_polar": true, "nearest_neighbours_Å": {"Sb–Cl": 2.61, "Na–Cl": 2.71, "K–Cl": 3.04}, "neighbours": {"K": "6 Cl (3 at 3.04 and 3 at 3.17 Å) [KCl₆ octahedron, angles 78 to 108°]", "Na1": "6 Cl (3 at 2.75 and 3 at 2.78 Å) [NaCl₆ octahedron, angles 79 to 96°]", "Na2": "6 Cl (3 at 2.71 and 3 at 2.88 Å) [NaCl₆ octahedron, angles 74 to 102°]", "Sb": "6 Cl (3 at 2.61 and 3 at 2.75 Å) [SbCl₆ octahedron, angles 83 to 99°]", "Cl1": "2 Na at 2.71 and 2.78 Å, 1 Sb at 2.75 Å and 1 K at 3.17 Å", "Cl2": "1 Sb at 2.61 Å, 2 Na at 2.75 and 2.88 Å and 1 K at 3.04 Å"}, "shortest_distances_of_other_pairs_Å": {"Na–Sb": 3.75, "K–Na": 3.77}, "lowest_mixture_of_other_formulas": [{"formula": "NaCl", "space_group": "Fm-3m", "share_of_atoms": 0.4, "formation_energy_eV_per_atom": -2.147, "structure_is_from": "the Materials Project"}, {"formula": "K2SbCl5", "space_group": "P2_1/c", "share_of_atoms": 0.4, "formation_energy_eV_per_atom": -1.736, "structure_is_from": "the Materials Project"}, {"formula": "SbCl3", "space_group": "Pnma", "share_of_atoms": 0.2, "formation_energy_eV_per_atom": -1.099, "structure_is_from": "the Materials Project"}], "energy_above_that_mixture_meV_per_atom": 35}, "notes_on_the_results": {"notes": ["Through its 6 Cl, Na1 shares edges with 3 Sb, and corners with 6 Na (Na–Cl–Na 130 to 146°). Through its 6 Cl, Na2 shares a face with 1 Sb, and corners with 6 Na (Na–Cl–Na 130 to 146°) and 3 Sb. Through its 6 Cl, Sb shares a face with 1 Na, edges with 3 Na, and corners with 3 Na. That count leaves out K.", "No moments survive from a start with parallel spins.", "The band gap is indirect, from a point near k = (0.33, 0, 0.17) to the zone-boundary point k = (0, 0, 1.5). The least direct gap lies at the zone-boundary point k = (0, 0, 1.5). Here k is in the reciprocal axes of the conventional cell."], "on_the_method": {"known_error": "On compounds with a large volume per atom in our tests, it missed measured formation enthalpies by 0.06 eV per atom and volumes by 1.7% on average. Its competing phases and elements may have used any of our builds. Put on one zero, their energies agreed within 0.13 meV per atom in nine of ten, but about one magnetic run in fifty ended in another state."}}, "run_times": {"relaxation_and_ground_state": ["The learned potential PET-MAD, first guess at the structure, which DFT may not use (10 atoms): 14 s on 4 vCPUs (AMD EPYC).", "r²SCAN+rVV10 single point, 3 runs (10 atoms): from 9 s (3×3×3 k-mesh) to 28 s (50 k-points, spin-polarised) on 4 vCPUs (Intel Xeon), summing to 52 s.", "r²SCAN+rVV10 relaxation (10 atoms, 50 k-points, 7 steps): 12 s on 16 vCPUs (Intel Xeon).", "r²SCAN+rVV10 single point with band energies, 2 runs (10 atoms, 50 k-points): 15 s (bands at 18 k-points) and 23 s (bands at 41 k-points) on 4 vCPUs (Intel Xeon).", "r²SCAN+rVV10+SOC single point with band energies, 2 runs (10 atoms, 3×3×3 k-mesh): 7 s (with a search for the band edges over many further k-points) and 9 s (bands at 10 k-points) on 16 vCPUs.", "Together these used 14 vCPU-minutes."]}}